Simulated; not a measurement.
{"formula": "FeAs2", "space_group": "Pnnm", "property": "surface energy and band edges", "of": {"face": "(0 1 0)", "termination": "As, with Fe at 0.82 Å beneath it as cut"}, "method": {"name": "r²SCAN on a slab, with HSE06 for the band edges that are marked so", "program": "dft", "known_error": "In our tests on ten faces, ionisation energies were on average 0.4 eV off in HSE06 and 0.8 in r²SCAN, and up to 1.1 and 1.7 too low (MgO), and seven faces' affinities 0.3 and 0.4 eV off on average, and up to 0.9 and 1.2; the surface energy is untested."}, "notes": ["The slab has no spin, so any moment that Fe would take up at the face is left out.", "The band edges are the crystal's own, and leave out the face's states in the gap.", "The cut breaks 13.3 Fe–As (2.36 Å) bonds per nm², for the two new faces together.", "The slab is bare and stoichiometric. A learned potential (PET-OMat) chose its cut and starting positions, from which r²SCAN relaxed it, with its middle held. A reconstruction may have been missed."], "caution": "Some of these results are doubtful; see the notes after them.", "values": {"surface_energy_J_per_m2": 1.41, "ionisation_energy_eV": 5.54, "electron_affinity_eV": 5.04, "ionisation_energy_hse06_eV": 5.84, "electron_affinity_hse06_eV": 4.53, "gap_at_face_eV": 0.12, "filled_surface_states_above_valence_top_eV": 0.39, "tensile_surface_stress_averaged_over_directions_N_per_m": 1.0, "outer_atoms_move_out_from_slab_middle_A": {"As": 0.07}}, "structure": {"cell": {"a": 5.25, "b": 5.966, "c": 2.873}, "sites": [["Fe", "2a", 0, 0, 0], ["As", "4g", 0.1787, 0.363, 0]], "relaxed_in": "r²SCAN", "starting_structure": "a measured one from the Crystallography Open Database", "slab": {"atoms": 24, "thickness_A": 23.9, "surface_cell": {"a": 2.87, "b": 5.25, "gamma": 90.0}}}, "ground_state": {"method": "r²SCAN", "program": "dft", "energy_above_hull_meV_per_atom": 0, "magnetic_order": "none"}, "notes_on_the_results": {"notes": ["The band edges in HSE06 rest on its gap for the crystal, of 1.31 eV. If this gap lies between the filled and the empty d levels of Fe, HSE06 may overstate it, since in pyrite it sets such levels over 1 eV farther apart than GW does (Zhang and Jiang, 2021, Front. Chem. 9, 747972).", "The remaining notes are on the crystal's structure and ground state.", "At its size, the gap in r²SCAN is typically 20 to 40% too narrow, by our tests, and can be under half the real one."]}, "run_times": {"this_property": ["The learned potential PET-OMat, first guess at the structure, which DFT may not use (6 atoms): 18 s on 4 vCPUs (AMD EPYC).", "The learned potential PET-OMat, screening and relaxations of candidate slabs, 3 runs (at most 128 atoms): from 25 s (1 face) to 4.7 min (14 faces) on 16 vCPUs (Intel Xeon), summing to 5.6 min.", "r²SCAN relaxation in a fixed cell, 6 runs (cell with vacuum): from 26 s (30 atoms, 49 k-points, 3 steps) to 55 s (36 atoms, 65 k-points, 6 steps) on 16 vCPUs, summing to 4.0 min.", "r²SCAN relaxation in a fixed cell, 2 runs (cell with vacuum, 5 steps): 37 s (24 atoms, 24 k-points) and 67 s (18 atoms, 40 k-points) on 4 vCPUs (Intel Xeon 6975P-C).", "r²SCAN single point (30 atoms, 100 k-points, cell with vacuum): 4 s on one H100 GPU.", "r²SCAN single point, 8 runs: from 8 s (6 atoms, 360 k-points) to 1.9 min (24 atoms, 60 k-points, cell with vacuum) on 4 vCPUs, summing to 5.4 min.", "r²SCAN single point, 3 runs (cell with vacuum): from 23 s (24 atoms, 133 k-points) to 75 s (36 atoms, 133 k-points) on 16 vCPUs (AMD EPYC), summing to 2.8 min.", "HSE06 single point with band energies (6 atoms, 250 k-points, bands at 5 k-points): 30 s on 16 vCPUs (AMD EPYC).", "r²SCAN single point with band energies, 2 runs (6 atoms, 250 k-points, bands at 1 k-point): 11 s each on 4 vCPUs (AMD EPYC).", "r²SCAN single point with band energies (24 atoms, 60 k-points, bands at 43 k-points, cell with vacuum): 67 s on 16 vCPUs (AMD EPYC).", "HSE06 single point, 3 runs (cell with vacuum): from 6.3 min (18 atoms, 24 k-points) to 47 min (30 atoms, 16 k-points) on 16 vCPUs (AMD EPYC), summing to 61 min.", "Together these used 21 vCPU-hours and 4 s of an H100.", "These runs were for 3 cuts of its faces together."]}}